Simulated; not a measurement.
{"formula": "SrAuGa", "space_group": "Imm2", "property": "relaxed structure and formation energy", "method": {"name": "r²SCAN", "program": "our DFT code", "known_error": "On alloys and other crystals with few anions or none in our tests, it missed measured formation enthalpies by 0.05 eV per atom and volumes by 1.5% on average. Its competing phases and elements may have used one too. Put on one zero, their energies agreed within 0.13 meV per atom in nine of ten, but about one magnetic run in fifty ended in another state."}, "notes": ["A learned potential took the relaxation's first steps, and DFT finished it. No distortion of lower symmetry was looked for, except any that an order of spins or orbitals brings, so the crystal may be unstable against one.", "The values with spin–orbit coupling rest on a further run, with no atom moved. All the others leave it out. In our tests on six compounds, our DFT code and VASP differed by 0.01 eV per atom on average in the coupling's effect on the formation energy.", "The hull is built from a list of measured and predicted phases of these elements, in the same method. Most of those were relaxed by a learned potential and then loosely by DFT, which in a few left the potential's cell as it was.", "In our tests the cohesive energies of 22 transition metals missed by 0.4 eV per atom on average, and a compound carries its elements' errors in proportion.", "The states at the Fermi level are averaged over about 0.1 eV.", "A label such as Sr1 counts that element's sites, in the structure's order."], "structure": {"cell": {"a": 4.601, "b": 7.833, "c": 7.952}, "sites": [["Sr", "2a", 0, 0, 0], ["Sr", "2b", 0, 0.5, 0.0883], ["Au", "4d", 0, 0.2166, 0.3837], ["Ga", "4d", 0, 0.3178, 0.7148]], "relaxed_in": "r²SCAN", "before_relaxation": {"source": "a calculated one from the Open Quantum Materials Database", "space_group": "Imm2", "cell": {"a": 4.65, "b": 7.875, "c": 8.023}, "sites": [["Sr", "2a", 0, 0, 0], ["Sr", "2b", 0, 0.5, 0.0876], ["Au", "4d", 0, 0.2155, 0.3838], ["Ga", "4d", 0, 0.3166, 0.714]]}}, "values": {"formation_energy_eV_per_atom": -0.726, "energy_above_hull_meV_per_atom": 0, "cohesive_energy_eV_per_atom": 3.41, "band_gap_eV": 0.0, "states_at_fermi_level_per_eV_per_atom": 0.49, "unenhanced_sommerfeld_coefficient_mJ_per_K2_per_mol_of_atoms": 1.17, "density_g_per_cm3": 8.21, "volume_Å3_per_atom": 23.88, "magnetic_order": "none", "formation_energy_with_spin_orbit_eV_per_atom": -0.737, "band_gap_with_spin_orbit_eV": 0.0, "states_at_fermi_level_with_spin_orbit_per_eV_per_atom": 0.51, "dimensions_of_bonding": 3, "is_polar": true, "nearest_neighbours_Å": {"Au–Ga": 2.68, "Sr–Ga": 3.2, "Sr–Au": 3.23}, "neighbours": {"Sr1": "6 Ga (4 at 3.20 and 2 at 3.37 Å), 6 Au (4 at 3.33 and 2 at 3.49 Å) and 4 Sr (2 at 3.98 and 2 at 4.00 Å)", "Sr2": "6 Au (2 at 3.23 and 4 at 3.29 Å), 6 Ga (2 at 3.29 and 4 at 3.54 Å) and 4 Sr (2 at 3.98 and 2 at 4.00 Å)", "Au": "3 Ga (2 at 2.68 and 1 at 2.75 Å), 6 Sr at 3.23 to 3.49 Å and 1 Au at 3.39 Å", "Ga": "3 Au (2 at 2.68 and 1 at 2.75 Å), 1 Ga at 2.85 Å and 6 Sr at 3.20 to 3.54 Å"}, "lowest_mixture_of_other_formulas": [{"formula": "Sr3Au4Ga2", "space_group": "C2/m", "share_of_atoms": 0.75, "formation_energy_eV_per_atom": -0.742, "structure_is_from": "OQMD"}, {"formula": "SrGa2", "space_group": "P6/mmm", "share_of_atoms": 0.25, "formation_energy_eV_per_atom": -0.602, "structure_is_from": "the Materials Project"}], "energy_above_that_mixture_meV_per_atom": -19}, "notes_on_the_results": {"notes": ["The formation energy is relative to fcc Sr (ferromagnetic in r²SCAN, unlike the real metal; the moments lower it by about 8 meV per atom), fcc Au and α-Ga.", "Only estimates put some other structures of this formula higher, so one may still be lower. They rest partly on a stored DFT result in VASP's r²SCAN, shifted by a fit to the scale of our DFT code's r²SCAN, and partly on a structure that a learned potential relaxed, and DFT didn't. The nearest are in space groups Pnma and P-62m, and are estimated to lie about 30 and 85 meV per atom higher.", "The relaxed crystal is itself among the listed phases, one from OQMD.", "No lower state came from starting with parallel or opposed spins."]}, "run_times": {"relaxation_and_ground_state": ["The learned potential PET-MAD, first guess at the structure, which DFT may not use (6 atoms): 10 s on 4 vCPUs (AMD EPYC).", "Our DFT code, r²SCAN single point, 11 runs: from 5 s (6 atoms, 256 k-points, light settings) to 39 s (12 atoms, 128 k-points, spin-polarised, light settings) on 4 vCPUs, summing to 4.2 min.", "Our DFT code, r²SCAN relaxation (6 atoms, 256 k-points, 6 steps): 21 s on 4 vCPUs (AMD EPYC 9R45).", "Our DFT code, r²SCAN single point with band energies (6 atoms, 320 k-points, bands at 231 k-points): 2.4 min on 4 vCPUs (AMD EPYC 7R43).", "Our DFT code, r²SCAN single point with density of states (6 atoms, 144 k-points, 1,152-point k-mesh for the density of states): 12 s on 4 vCPUs (AMD EPYC 9R45).", "Our DFT code, r²SCAN+SOC single point with density of states (6 atoms, 144 k-points, 1,152-point k-mesh for the density of states): 90 s on 4 vCPUs (Intel Xeon 6975P-C).", "Together these used 35 vCPU-minutes."]}}